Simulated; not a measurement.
{"defect": "a vacancy of O", "place": "3.3 Å from the electrode's outer plane at interface 2, in the amorphous Al₂O₃", "stack": "amorphous Al₂O₃ between Mo(110) electrodes", "series": ["A vacancy of O, in a stack of amorphous Al₂O₃ between Mo(110) electrodes, by its depth"], "model": "The clean cell has 245 atoms and an area of 112 Å², with sides of 10.3 and 10.9 Å. It repeats the electrode and the oxide with no vacuum, so it's a shorted capacitor with two interfaces, whose outer planes of metal are 18.4 Å apart. The electrode is 5 atomic planes of bcc Mo(110). It has r²SCAN's lattice. The oxide has its exact formula, with no further oxygen for the electrode. So thin a glass lies partly in layers along the electrodes. The learned potential PET-MAD melted the oxide and cooled it over 19 ps to its bulk's density, with springs that kept the electrode whole and the layers from mixing. r²SCAN took the lowest of 3 such stacks, moved oxygen between its faces and its middle to let out a frozen charge, tried 56 local disturbances on it (none of the last round lowered it by over 0.06 eV), and relaxed its atoms and period. It is one model, and a real interface has many structures. A barrier comes from a straight line through the oxide's inner potentials, extended towards the metal, though in a glass they can bend. ", "method": "Plane-wave PAW DFT, with waves that fade out about a cutoff of 510 eV and end at 561, a shifted 2×2×1 k-mesh and 0.2 eV of Gaussian smearing, extrapolated to none. The meta-GGA r²SCAN relaxed all the atoms. The screened hybrid HSE06, the meta-GGA LAK and the GGA PBEsol are single points on its structures. Each functional's last run had a search for lower electronic states, and a free spin unless a note says otherwise. A hybrid gives the oxide the widest gap of these, and is the least suited to the metal. The learned potential PET-MAD relaxed 16 starts at this site. r²SCAN relaxed 3 of the resulting forms. Before r²SCAN's lowest form was chosen, another learned potential relaxed 64 distortions of the best so far, and r²SCAN relaxed 1 of the new forms that it gave. The lattice is the clean stack's. Every formation energy includes r²SCAN's step to a 4×4×1 mesh, which is +0.02 eV. The oxide's band edges are its bulk's in the same functional, lined up by the potential at its inner atoms. A glass's lie in the tails of its bands. The cell is neutral, so any charge on the defect comes from the electrodes, whose Fermi level sets it. Every value is for this cell's 8.9 × 10¹³ defects per cm², with no correction to a lone defect. Inside the oxide that density favours smaller charges, lowers a positive defect's levels and raises a negative one's. No value has vibrations or temperature.", "known_errors": "Against 10 measured barriers for electrons, in stacks with stoichiometric interfaces, HSE06 was 1.34 eV off on average (42% of their size), mostly too low. That failed our check, as it did no better between like cases than predicting no change. Against 8 measured barriers for electrons, in stacks with oxidised interfaces, HSE06 was 0.80 eV off on average (25% of their size), mostly too low. That failed our check, as it did no better between like cases than predicting no change. A defect's shift of the barrier had the measured sign in 9 of 9 cases in HSE06, as a median over sites, though 7 of those medians were under 0.1 eV. No formation energy or size of a shift was checked. Where this model's barriers differ from a real gate's, a defect inside the oxide can take another charge there, and its energy differs by about its charge times that. In r²SCAN, doubling the cell's area (at one k-point) lowered the formation energies of charged defects inside the oxide by 0.07 to 0.21 eV in HfO₂ (four cases, averaging 3.5% of their mean size) and by 0.4 to 0.5 eV in SiO₂ (three, 23%). It moved two in amorphous Al₂O₃ by −0.1 and +0.7 eV, the second of which had rebuilt the small cell's glass, and two at an interface by up to 0.06 eV. A harder search, from other random starts, agreed within 0.02 eV in 22 of 23 sampled cases, and lowered one O vacancy in a glass by 1.4 eV (23%). Both used only PET-MAD. Further starts from another learned potential lowered 5 of 50 cases by over 0.1 eV, by a median of 0.4 eV (19%) and up to 4.8, and the method says whether this case had those. No search annealed, so a lower form can still be missed, above all in a glass.", "notes": ["In r²SCAN the bonding also changed over 5 Å from the defect (Al149–O182), which is particular to this model, and the bands' shifts include that dipole. Atoms there moved by up to 0.8 Å, so in another cell the energy could differ by half an eV or more.", "The barrier's shift is this form's, and not the defect's in general. In r²SCAN another form, in which no atom has left its site, is 0.72 eV higher, and at this cell's density shifts it by +0.01 eV instead of −0.60.", "In LAK the program warned that some Bader basins are unstable, as they can be in a metal, so those atoms' charges are less sure."], "conventions": "A formation energy exchanges atoms with O₂ molecules. Edges and peaks count from the Fermi level, and the near atoms' places from the defect, with z rising through the oxide from interface 1 to 2. The barrier runs from the Fermi level to the oxide's conduction edge. The bands' shift fades towards a far electrode because the two are shorted. The barrier's shift follows that of the bands back to the nearer interface, and a positive one raises the electrode's effective work function. A peak is one in the density of Kohn–Sham states on the oxide's atoms near the defect, between −5 and +2.8 eV, and isn't a charge transition level. An orbital of both spins that lay wholly on those atoms would count as two states. The energy of moving this site's O atom elsewhere is the vacancy's formation energy plus that of the O in its new place, in a separate cell with r²SCAN's structure, so the two don't interact. A negative scavenging energy means that the electrode's interior would take it. An O that is added at the interface often takes another's site and pushes that one along it or into the oxide, so its energy depends on this model's structure.", "the_site_in_the_clean_stack_in_r²SCAN": [{"atom": "O107", "bonds_angstrom": ["Al 1.74", "Al 1.79", "Al 1.82"], "bader_charge": -1.74}], "formation_energy_eV": {"HSE06": 5.47, "LAK": 5.93, "r²SCAN": 5.88, "PBEsol": 5.53}, "scavenging_energies_eV": {"between the electrode's inner atoms": {"HSE06": 5.07, "LAK": 5.25, "r²SCAN": 5.13, "PBEsol": 4.74}}, "moving_its_O_to_the_nearer_interface_eV": {"HSE06": 1.75, "LAK": 2.1, "r²SCAN": 1.99, "PBEsol": 1.71}, "electron_barrier_of_the_clean_interface_eV": {"HSE06": 1.73, "LAK": 1.45, "r²SCAN": 1.39, "PBEsol": 0.98}, "shift_of_that_barrier_eV": {"HSE06": -0.62, "LAK": -0.6, "r²SCAN": -0.6, "PBEsol": -0.56}, "agreement_of_the_functionals": {"formation_energy": "the same sign in all, with a spread of 0.46 eV, or 8% of its mean size", "shift_of_the_barrier": "the same sign in all, with a spread of 0.06 eV, or 10% of its mean size"}, "relaxed_structure": {"r²SCAN": {"bonds_angstrom": {"Al218": {"O123": 1.76, "O166": 1.77, "O151": 1.78, "O205": 1.8}, "Al244": {"O102": 1.73, "O166": 1.76, "O202": 1.77, "O171": 1.82}, "Al185": {"O151": 1.84, "O145": 1.88, "O164": 2.06, "Mo11": 2.68, "Mo6": 2.85, "Mo10": 2.91}}, "distances_across_the_vacancy_angstrom": {"Al218–Al244": {"now": 3.02, "clean": 2.7}, "Al218–Al185": {"now": 3.05, "clean": 3.13}, "Al244–Al185": {"now": 4.26, "clean": 3.34}}, "new_bonds_between_host_atoms_angstrom": {"Mo10–Al185": 2.91, "O99–Al159": 1.87, "Al149–O182": 1.85, "O151–Al218": 1.78, "O164–Al185": 2.06, "O166–Al244": 1.76}, "broken_bonds_angstrom": {"Mo7–Al185": 3.3, "O99–Al186": 2.51, "Al149–O151": 3.49, "Al159–O166": 3.31}, "largest_move_of_a_host_atom_angstrom": {"within 5 Å": 1.27, "beyond": 0.8}, "near_atoms_angstrom": {"O166": [-1.04, -0.1, -0.97], "Al218": [0.68, -0.3, -1.37], "O151": [1.75, -0.48, 0.04], "Al244": [-1.46, 1.15, 0.2], "O202": [-1.14, 1.14, 1.95], "Al185": [1.36, -1.91, 1.12], "O145": [0.22, -2.69, -0.15], "O171": [-0.56, 2.65, -0.29], "O123": [1.03, 1.19, -2.25], "O205": [0.53, -1.61, -2.58], "Al224": [2.85, 0.78, 0.9], "Al156": [-2.54, -1.17, -1.65], "O162": [-2.88, -1.5, 0.09], "Al155": [0.93, 2.84, -1.34], "Mo7": [-0.09, 0.03, 3.37], "O208": [2.57, 2.17, -0.48], "O102": [-3.18, 1.23, 0.08], "Mo6": [2.49, -0.59, 3.38], "Mo11": [0.07, -2.62, 3.36], "O164": [2.63, -3.45, 0.61], "Mo10": [2.71, -3.37, 3.25]}}}, "other_minima_without_the_electronic_search": {"r²SCAN": [{"eV_higher": 0.72}]}, "electrons": {"HSE06": {"oxide_edges_nearest_the_defect_in_the_clean_stack_eV": {"valence": -3.69, "conduction": 1.74}, "those_edges_as_the_layer_of_defects_shifts_them_eV": {"valence": -3.96, "conduction": 1.48}, "peaks_that_it_adds_in_that_gap": "none found", "bader_electrons_gained_by_the_electrode": 0.9, "bader_charges": {"Al218": 2.57, "Al244": 2.57, "Al185": 1.83}, "their_changes_from_the_clean_stack": {"Al218": 0.01, "Al244": -0.01, "Al185": -0.05}, "spin_on_the_near_atoms_muB": 0.0, "shift_of_the_oxide's_bands_eV_by_distance_from_that_interface": {"4 Å": -0.27, "7 Å": -0.37, "10 Å": -0.34, "12 Å": -0.24, "15 Å": -0.12}}, "LAK": {"oxide_edges_nearest_the_defect_in_the_clean_stack_eV": {"valence": -3.01, "conduction": 1.47}, "those_edges_as_the_layer_of_defects_shifts_them_eV": {"valence": -3.27, "conduction": 1.21}, "peaks_that_it_adds_in_that_gap": "none found", "bader_electrons_gained_by_the_electrode": 0.99, "bader_charges": {"Al218": 2.59, "Al244": 2.59, "Al185": 1.78}, "their_changes_from_the_clean_stack": {"Al218": 0.01, "Al244": -0.01, "Al185": -0.03}, "spin_on_the_near_atoms_muB": 0.0, "shift_of_the_oxide's_bands_eV_by_distance_from_that_interface": {"4 Å": -0.26, "7 Å": -0.36, "10 Å": -0.33, "12 Å": -0.23, "15 Å": -0.12}}, "r²SCAN": {"oxide_edges_nearest_the_defect_in_the_clean_stack_eV": {"valence": -2.97, "conduction": 1.4}, "those_edges_as_the_layer_of_defects_shifts_them_eV": {"valence": -3.23, "conduction": 1.15}, "peaks_that_it_adds_in_that_gap": "none found", "bader_electrons_gained_by_the_electrode": 0.91, "bader_charges": {"Al218": 2.58, "Al244": 2.58, "Al185": 1.83}, "their_changes_from_the_clean_stack": {"Al218": 0.0, "Al244": -0.01, "Al185": -0.05}, "spin_on_the_near_atoms_muB": 0.0, "shift_of_the_oxide's_bands_eV_by_distance_from_that_interface": {"4 Å": -0.26, "7 Å": -0.35, "10 Å": -0.33, "12 Å": -0.22, "15 Å": -0.11}}, "PBEsol": {"oxide_edges_nearest_the_defect_in_the_clean_stack_eV": {"valence": -2.62, "conduction": 0.99}, "those_edges_as_the_layer_of_defects_shifts_them_eV": {"valence": -2.85, "conduction": 0.76}, "peaks_that_it_adds_in_that_gap": "none found", "bader_electrons_gained_by_the_electrode": 0.79, "bader_charges": {"Al218": 2.52, "Al244": 2.52, "Al185": 1.78}, "their_changes_from_the_clean_stack": {"Al218": 0.0, "Al244": -0.01, "Al185": -0.09}, "spin_on_the_near_atoms_muB": 0.0, "shift_of_the_oxide's_bands_eV_by_distance_from_that_interface": {"4 Å": -0.24, "7 Å": -0.32, "10 Å": -0.3, "12 Å": -0.2, "15 Å": -0.1}}}, "run_times": ["search of the defect's forms with the learned potential PET-MAD, 3 runs (244 to 246 atoms): 175 to 366 s each on 16 vCPUs (AMD EPYC, Intel Xeon).", "relaxation with r²SCAN, 22 runs (244 to 246 atoms): 64 to 524 s each on 16 vCPUs (AMD EPYC, Intel Xeon, Intel Xeon 6975P-C).", "single point with r²SCAN, 8 runs (244 to 246 atoms): 315 to 1,305 s each on 16 vCPUs (AMD EPYC, AMD EPYC 9R45, Intel Xeon).", "relaxations with a learned potential, and not DFT, 3 runs (244 to 246 atoms): 9 to 10 s each on one shared H100.", "single point with HSE06, 3 runs (245 to 246 atoms): 140 to 172 s each on one H200.", "single point with HSE06 (244 atoms): 158 s on one H100.", "single point with LAK, 4 runs (244 to 246 atoms): 856 to 1,896 s each on 16 vCPUs (AMD EPYC, Intel Xeon).", "single point with PBEsol, 3 runs (245 to 246 atoms): 399 to 832 s each on 16 vCPUs (AMD EPYC, Intel Xeon).", "single point with PBEsol (244 atoms): 23 s on one H100.", "survey of an interstitial's places with the learned potential PET-MAD, 2 runs (246 atoms): 113 to 228 s each on 16 vCPUs (AMD EPYC)."]}